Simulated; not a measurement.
{"formula": "MgZnSeS", "space_group": "R3m", "property": "Bader charges", "method": {"name": "r²SCAN, with Bader's analysis of the density", "program": "our DFT code", "known_error": "In our tests on over 100 crystals, our DFT code's and VASP's mean charges of an element differed by 0.01 e in the median, and by about 0.3 e at most, in perchlorates, where our DFT code's match a calculation with all the electrons."}, "notes": ["A Bader charge is not an oxidation state: in a salt it's usually smaller, and in an alloy it also counts how the atoms share the space.", "Our own script averages the atoms' charges, and gives any maximum of the density on a bond between two like atoms of a non-metal or metalloid to those atoms.", "The remaining notes are on the crystal's structure and ground state.", "The gap in r²SCAN is typically 20 to 30% too narrow, by our tests."], "values": {"mean_charges_e": {"Mg": 1.67, "Zn": 0.87, "Se": -1.04, "S": -1.49}, "mean_basin_volumes_Å3": {"Mg": 6.5, "Zn": 14.4, "Se": 34.5, "S": 35.8}}, "structure": {"cell": {"a": 4.011, "c": 19.619}, "sites": [["Mg", "3a", 0, 0, 0], ["Zn", "3a", 0, 0, 0.4923], ["Se", "3a", 0, 0, 0.8683], ["S", "3a", 0, 0, 0.3731]], "relaxed_in": "r²SCAN", "starting_structure": "a calculated one from the Alexandria database"}, "ground_state": {"method": "r²SCAN", "program": "our DFT code", "energy_above_hull_meV_per_atom": 26, "magnetic_order": "none"}, "run_times": {"this_property": ["Our DFT code, r²SCAN single point with Bader charges (4 atoms, 500 k-points): 7 s on 4 vCPUs (AMD EPYC)."]}}